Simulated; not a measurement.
{"formula": "ReTeS", "space_group": "F-43m", "property": "phonon spectrum", "method": {"name": "harmonic phonons by finite displacements in r²SCAN", "program": "The DFT code for the forces and phonopy 4.13 for the interpolation, with our own scripts for the force constants and sums", "known_error": "In our tests of r²SCAN on insulators without moments, the highest optical frequency at Γ, without any longitudinal shift, was typically 1.3% from the measured one (91 crystals) and the entropy at 298 K 1.2% (62), with nine in ten within about 6 and 4%, but one soft polar mode was 30% too low."}, "notes": ["The force constants are from frozen waves at 3 distinct wavevectors, on a superlattice that is at least 14 Å across.", "The sums over the modes are given whether or not the crystal survives to each temperature, and leave out anharmonicity and thermal expansion.", "An instability between the calculated wavevectors could be missed, as could a weak one to a uniform strain.", "The Debye temperature is that of a Debye spectrum with the same mean frequency, and can lie far from the usual one, which rests on the sound waves.", "The dispersion's lines are in the reciprocal axes of the conventional cell, and run from Γ up to the wave that doubles the primitive cell. A point with * is interpolated, which is least sure for the lowest branches, and can make a real mode imaginary. Without the LO–TO splitting, its longitudinal modes may be too low at ζ = 0, and any interpolated point is less sure.", "The values leave out spin–orbit coupling.", "The remaining notes are on the crystal's structure and ground state.", "With spin–orbit coupling a gap in r²SCAN is usually too narrow, so it needn't be nearer the real one than the gap without."], "caution": "Some of these results are doubtful; see the notes after them.", "structure": {"cell": {"a": 10.136}, "sites": [["Re", "16e", 0.0973, 0.0973, 0.0973], ["Te", "16e", 0.3723, 0.3723, 0.3723], ["S", "16e", 0.8716, 0.8716, 0.8716]], "relaxed_in": "r²SCAN", "starting_structure": "a measured one from the Crystallography Open Database"}, "values": {"has_imaginary_modes": false, "highest_frequency_cm-1": 455, "optical_frequencies_at_gamma_cm-1": [92, 92, 92, 125, 125, 125, 144, 144, 147, 147, 147, 160, 160, 160, 166, 179, 179, 193, 193, 193, 230, 317, 317, 317, 321, 321, 321, 328, 328, 448, 448, 448, 449], "frequencies_at_zone_boundary_cm-1": {"L": [49, 49, 86, 88, 89, 89, 128, 128, 131, 131, 131, 142, 147, 147, 151, 159, 160, 160, 180, 180, 195, 195, 200, 222, 313, 313, 318, 320, 326, 326, 327, 327, 441, 446, 446, 455], "X": [65, 65, 80, 80, 96, 107, 119, 121, 123, 123, 142, 142, 145, 146, 152, 156, 162, 162, 179, 187, 196, 197, 197, 219, 311, 311, 319, 323, 325, 325, 326, 328, 440, 446, 446, 454]}, "dispersion_cm-1": {"(ζ, 0, 0)": {"ζ = 0": [0, 0, 0, 92, 92, 92, 125, 125, 125, 144, 144, 147, 147, 147, 160, 160, 160, 166, 179, 179, 193, 193, 193, 230, 317, 317, 317, 321, 321, 321, 327, 327, 448, 448, 448, 449], "ζ = 1/2*": [39, 39, 60, 89, 89, 100, 123, 124, 124, 138, 144, 146, 146, 146, 155, 159, 159, 161, 179, 183, 195, 195, 195, 225, 313, 313, 318, 322, 323, 323, 327, 328, 443, 447, 447, 453], "ζ = 1": [65, 65, 80, 80, 96, 107, 119, 121, 123, 123, 142, 142, 145, 146, 152, 156, 162, 162, 179, 187, 196, 197, 197, 219, 311, 311, 319, 323, 325, 325, 326, 328, 440, 446, 446, 454]}, "(ζ, ζ, 0)": {"ζ = 0": [0, 0, 0, 92, 92, 92, 125, 125, 125, 144, 144, 147, 147, 147, 160, 160, 160, 166, 179, 179, 193, 193, 193, 230, 317, 317, 317, 321, 321, 321, 327, 327, 448, 448, 448, 449], "ζ = 1/2*": [49, 56, 75, 83, 94, 100, 113, 120, 132, 137, 138, 145, 148, 151, 152, 155, 158, 160, 181, 181, 195, 196, 197, 222, 312, 313, 317, 321, 325, 326, 327, 327, 441, 446, 446, 455], "ζ = 1": [65, 65, 80, 80, 96, 107, 119, 121, 123, 123, 142, 142, 145, 146, 152, 156, 162, 162, 179, 187, 196, 197, 197, 219, 311, 311, 319, 323, 325, 325, 326, 328, 440, 446, 446, 454]}, "(ζ, ζ, ζ)": {"ζ = 0": [0, 0, 0, 92, 92, 92, 125, 125, 125, 144, 144, 147, 147, 147, 160, 160, 160, 166, 179, 179, 193, 193, 193, 230, 317, 317, 317, 321, 321, 321, 327, 327, 448, 448, 448, 449], "ζ = 1/4*": [31, 31, 56, 89, 93, 93, 124, 124, 129, 141, 141, 147, 147, 149, 152, 159, 159, 163, 180, 180, 194, 194, 196, 226, 314, 314, 317, 320, 324, 324, 327, 327, 443, 447, 447, 453], "ζ = 1/2": [49, 49, 86, 88, 89, 89, 128, 128, 131, 131, 131, 142, 147, 147, 151, 159, 160, 160, 180, 180, 195, 195, 200, 222, 313, 313, 318, 320, 326, 326, 327, 327, 441, 446, 446, 455]}}, "density_of_states": {"bin_width_cm-1": 25, "percent_of_modes": [0, 2, 4, 9, 7, 16, 12, 14, 2, 0, 0, 0, 14, 9, 0, 0, 0, 8, 3]}, "mean_frequency_cm-1": 214, "mean_frequency_by_element_cm-1": {"Re": 177, "Te": 133, "S": 332}, "debye_temperature_of_the_mean_frequency_K": 410, "widest_gap_cm-1": 112, "branch_groups": [{"branches": 18, "range_cm-1": [0, 166], "kinetic_energy_percent": {"Te": 63, "Re": 31}}, {"branches": 2, "range_cm-1": [179, 187], "kinetic_energy_percent": {"Re": 69, "S": 19, "Te": 12}}, {"branches": 3, "range_cm-1": [193, 200], "kinetic_energy_percent": {"Re": 82, "Te": 14}}, {"branches": 1, "range_cm-1": [219, 230], "kinetic_energy_percent": {"Re": 95}}, {"branches": 8, "range_cm-1": [311, 328], "kinetic_energy_percent": {"S": 83, "Re": 17}}, {"branches": 4, "range_cm-1": [440, 455], "kinetic_energy_percent": {"S": 91}}], "zero_point_energy_meV_per_atom": 39.7, "vibrational_free_energy_meV_per_atom": {"50 K": 39, "100 K": 36, "200 K": 20, "298 K": -6, "600 K": -126, "1000 K": -345}, "vibrational_entropy_J_per_K_mol_atoms": {"50 K": 2.7, "100 K": 9.3, "200 K": 21.0, "298 K": 29.5, "600 K": 46.0, "1000 K": 58.5}, "isochoric_heat_capacity_J_per_K_mol_atoms": {"50 K": 5.8, "100 K": 13.3, "200 K": 20.1, "298 K": 22.4, "600 K": 24.3, "1000 K": 24.7}, "isochoric_specific_heat_at_298_K_J_per_g_K": 0.194, "mean_on_site_force_constant_N_per_m": {"Re": 429, "Te": 142, "S": 227}, "rms_displacement_along_one_axis_at_298_K_Å": {"Re": 0.061, "Te": 0.072, "S": 0.076}, "rms_displacement_along_one_axis_at_0_K_Å": {"Re": 0.026, "Te": 0.033, "S": 0.044}}, "ground_state": {"method": "r²SCAN", "program": "dft", "energy_above_hull_meV_per_atom": 0, "magnetic_order": "none"}, "notes_on_the_results": {"notes": ["With so small a gap the electrons are smeared by 0.15 eV, as a metal's are, which can put some of them across it.", "The band gap in r²SCAN is too small for Born charges, so the LO–TO splitting is left out near Γ, and the top of each band of modes may be too low. So may the highest frequency, and any gap between the bands may be too wide or not be real.", "The zone's boundary is listed only where a wave doubles the cell. The softest mode there has 54% of its kinetic energy on Re, 36% on Te and 10% on S, and moves the atoms mostly across the wavevector.", "The remaining notes are on the crystal's structure and ground state.", "In r²SCAN, a gap as narrow as this crystal's is often half the real one, or less."]}, "run_times": {"this_property": ["r²SCAN single point (12 atoms, 6×6×6 k-mesh): 21 s on 4 vCPUs (AMD EPYC).", "r²SCAN single point, 21 runs: from 17 s (12 atoms, 6×6×6 k-mesh) to 49 s (24 atoms, 108 k-points) on 16 vCPUs (AMD EPYC), summing to 13 min.", "phonopy, phonon spectrum and thermal properties from given force constants (12 atoms): 1 s on 4 vCPUs (Intel Xeon).", "phonopy, phonon density of states from given force constants (12 atoms): 1 s on 4 vCPUs (Intel Xeon).", "phonopy, phonon dispersion from given force constants (12 atoms): 1 s on 4 vCPUs (Intel Xeon).", "Together these used 3.5 vCPU-hours."]}}